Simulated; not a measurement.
{"formula": "Ti3C2N", "space_group": "Immm", "property": "vacancy", "of": {"defect": "Ti vacancy", "site": ["Ti", "4i", 0, 0, 0.3326], "charge": 0}, "method": {"name": "r²SCAN supercell, relaxed in a fixed cell", "program": "dft", "known_error": "In 25 pure metals the vacancy's energy was 0.3 eV from the measured one on average and up to 1.1 eV off; no alloy or metallic compound was checked, and of magnetic compounds only two oxides, whose O vacancies were 0.3 and 0.9 eV too high."}, "notes": ["It is in a supercell of 96 atoms that repeats every 10.5 Å.", "In the compound the chemical potential of Ti is at most its element's, and wherever it is lower, the vacancy costs less by as much.", "An element's sites are numbered in the order in which the structure lists them."], "structure": {"cell": {"a": 3.035, "b": 4.291, "c": 9.117}, "sites": [["Ti", "2a", 0, 0, 0], ["Ti", "4i", 0, 0, 0.3326], ["C", "4j", 0.5, 0, 0.1672], ["N", "2d", 0.5, 0, 0.5]], "relaxed_in": "r²SCAN", "starting_structure": "a calculated one from the Alexandria database"}, "values": {"formation_energy_with_its_atom_put_in_its_element_eV": 6.58, "the_same_with_no_atom_moved_eV": 7.36, "element_as": "ω-Ti (space group P6/mmm, lower in r²SCAN than its usual form)", "change_of_net_moment_muB": 0.0}, "ground_state": {"method": "r²SCAN", "program": "dft", "energy_above_hull_meV_per_atom": 0, "magnetic_order": "none"}, "notes_on_the_results": {"notes": ["Of the sites that DFT relaxed, the cheapest is Ti2.", "Relaxing moves the nearest atoms: 4 C by 0.07 Å outwards; 2 N by 0.10 Å outwards.", "A learned potential (PET-OMat) gave DFT its first guesses, and found no other low minimum by pushing the atoms around this vacancy. Also relaxed: Ti1, 0.10 eV higher (its largest move is N's 0.12 Å)."]}, "run_times": {"this_property": ["The learned potential PET-OMat, relaxations of a supercell with a vacancy (95 atoms, 2 defect positions): 43 s on 16 vCPUs (AMD EPYC).", "r²SCAN relaxation in a fixed cell, 3 runs (3×3×3 k-mesh): from 49 s to 76 s (both of those: 95 atoms, 5 steps) on 16 vCPUs (Intel Xeon), summing to 3.0 min.", "r²SCAN single point, 9 runs: from 31 s (95 atoms, 3×3×3 k-mesh) to 3.8 min (95 atoms, 192 k-points) on 16 vCPUs (Intel Xeon), summing to 13 min.", "r²SCAN single point (6 atoms, 432 k-points): 7 s on 4 vCPUs (Intel Xeon).", "Together these used 4.6 vCPU-hours.", "Its runs, timed or not, include those on the perfect crystal, but not any shared ones behind its element's energy."]}}